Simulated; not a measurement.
{"formula": "Zr5TiPd4", "space_group": "P4/mmm", "property": "orbital make-up of the electronic states", "method": {"name": "r²SCAN, with Löwdin's projections of the states", "program": "our DFT code", "known_error": "In our tests on 61 crystals, our DFT code and VASP agreed within 0.05 eV on a centre and 1 point on a share nine times in ten, but another choice of orbitals often changes a share by 10 to 60% of itself, and typically moves a centre by 0.1 eV, or by 0.3 for an early metal's d and 0.7 for a metal's p."}, "notes": ["Our DFT code projects the states on free atoms' orbitals, made orthogonal by Löwdin's method, and our own script averages over energy, so counts and shares are approximate.", "A shell's centre is the mean energy of the middle 80% of its filled states, over all its element's atoms, and its marks are the means around their 10% and 90% points. Its count includes its share of the bonds, so a formally empty shell has one too.", "Energies are from the Fermi level, and states are counted down to −12 eV, or −17 for Zr 4d and Ti 3d. A shell may have gaps between its marks, so its centre is a mean and needn't be a level. Weight in a distant band can pull a mark far out, and the centre too.", "Densities of states are of both spins, and are converged to about 5%, except beside narrow peaks and in dips. Those at the Fermi level are averaged over about 0.1 eV, so beside a steep edge they take in its tail.", "The rest of the states lies in shells that aren't named, such as most elements' outer s, or in no orbital, as between the atoms. Most metals' empty p shells aren't projected on, so their neighbours' counts and shares take in part of that weight."], "caution": "The crystal's structure or ground state is in some doubt; see the notes after the results.", "structure": {"cell": {"a": 3.218, "c": 18.218}, "sites": [["Zr", "1a", 0, 0, 0], ["Zr", "2g", 0, 0, 0.1968], ["Zr", "2g", 0, 0, 0.3943], ["Ti", "1d", 0.5, 0.5, 0.5], ["Pd", "2h", 0.5, 0.5, 0.0921], ["Pd", "2h", 0.5, 0.5, 0.2988]], "relaxed_in": "r²SCAN", "starting_structure": "a calculated one from the Alexandria database"}, "values": {"filled_shells": {"Zr 4d": {"electrons_per_atom": 3.0, "centre_eV": -2.02, "lower_mark_eV": -4.6, "upper_mark_eV": -0.2}, "Ti 3d": {"electrons_per_atom": 2.8, "centre_eV": -0.96, "lower_mark_eV": -2.3, "upper_mark_eV": -0.2}, "Pd 4d": {"electrons_per_atom": 9.2, "centre_eV": -3.76, "lower_mark_eV": -4.7, "upper_mark_eV": -2.3}}, "states_at_the_fermi_level_per_eV_per_atom": 0.86, "mean_states_per_eV_per_atom_in_ranges_from_the_fermi_level": {"−1.5 to 0 eV": 0.92, "−0.3 to 0 eV": 1.02, "0 to 0.3 eV": 0.83, "0 to 1.5 eV": 1.03}, "shares_at_the_fermi_level_percent": {"Zr 4d": 62, "Ti 3d": 12, "Pd 4d": 10, "the rest": 15}, "states_at_the_fermi_level_per_eV_per_atom_of_its_element": {"Zr 4d": 1.07, "Ti 3d": 1.04, "Pd 4d": 0.22}}, "ground_state": {"method": "r²SCAN", "program": "our DFT code", "energy_above_hull_meV_per_atom": 85, "magnetic_order": "ferromagnetic", "kind_of_order_is_decided_in_this_method": false}, "notes_on_the_results": {"notes": ["Within 1.5 eV of the Fermi level the density of states, per eV and atom and averaged over about 0.1 eV, is highest (1.30) at +0.80 eV. Within 1.5 eV of the Fermi level it is lowest (0.48) at the lower end of that range.", "The remaining notes are on the crystal's structure and ground state.", "The magnetic order is undecided, since the runs disagree on how the lowest states rank. DFT often gives a metal weak moments that the real one lacks, so this one's may not be real."]}, "run_times": {"this_property": ["Our DFT code, r²SCAN single point with density of states (10 atoms, 363 k-points, 1,600-point k-mesh for the density of states, spin-polarised): 75 s on 16 vCPUs (Intel Xeon)."]}}